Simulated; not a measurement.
{"formula": "SrLa2SnO6", "space_group": "R3", "property": "band gap under pressure", "method": {"name": "r²SCAN, from cells of slightly less and more volume with the shape and atoms relaxed, at 0 K", "program": "dft", "known_error": "In our tests of r²SCAN on nine mostly stiff crystals without moments, the gap's dE/d ln V was on average 1.0 eV from the measured one and its dE/dP 7 meV per GPa, though a soft crystal's error per GPa can be many times that."}, "notes": ["The slopes leave out spin–orbit coupling, which can change them.", "The remaining notes are on the crystal's structure and ground state.", "The gap in r²SCAN is typically 20 to 30% too narrow, by our tests."], "values": {"gap_slope_with_pressure_meV_per_GPa": 58.8, "gap_slope_with_log_volume_eV": -5.6, "least_direct_gap_slope_with_log_volume_eV": -6.3, "hydrostatic_bulk_modulus_GPa": 95.2}, "structure": {"cell": {"a": 6.012, "c": 15.074}, "sites": [["Sr", "3a", 0, 0, 0], ["La", "3a", 0, 0, 0.23], ["La", "3a", 0, 0, 0.7304], ["Sn", "3a", 0, 0, 0.5096], ["O", "9b", 0.0113, 0.7377, 0.6], ["O", "9b", 0.0568, 0.3443, 0.1094]], "relaxed_in": "r²SCAN", "starting_structure": "a calculated one from the Alexandria database"}, "ground_state": {"method": "r²SCAN", "program": "dft", "energy_above_hull_meV_per_atom": 75, "band_gap_eV": 4.16, "band_gap_with_spin_orbit_eV": 4.16, "magnetic_order": "none"}, "notes_on_the_results": {"notes": ["With 2% less and more volume (steps of 0.02 in ln V), and the shape and atoms relaxed, the pressure changes by +1.95 and −1.86 GPa, which is a bulk modulus of 95.2 GPa. Each 1% of volume changes a by 0.14% and c by 0.73%.", "The r²SCAN gap changes by +113 meV when squeezed and by −111 meV when stretched, so dE/d ln V is −5.60 eV and dE/dP is 58.8 meV per GPa.", "The least direct gap changes by +124 meV when squeezed and by −128 meV when stretched, so its dE/d ln V is −6.30 eV and its dE/dP is 66.1 meV per GPa."]}, "run_times": {"this_property": ["r²SCAN relaxation in a fixed cell, 5 runs (10 atoms, 6×6×6 k-mesh): from 8 s (1 step) to 14 s (5 steps) on 16 vCPUs (AMD EPYC), summing to 56 s.", "r²SCAN single point with band energies, 3 runs (10 atoms, 4×4×4 k-mesh, bands at 43 k-points): 16 to 17 s each on 4 vCPUs (AMD EPYC), summing to 49 s.", "Together these used 18 vCPU-minutes."]}}